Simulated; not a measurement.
{"material": "A free film of polar orthorhombic (Pca2₁) HfO2 with (010) faces, 6 layers of cations thick, at +1.5% biaxial strain, bare", "series": ["A free film of polar orthorhombic (Pca2₁) HfO2 with (010) faces, 6 layers of cations thick, bare. What changes is the strain.", "A free film of HfO2 with faces that come from the fluorite cube's {100}, 6 layers of cations thick, at +1.5% biaxial strain, bare. What changes is the phase and its face.", "A free film of a compound in the phase polar orthorhombic (Pca2₁) with (010) faces, 6 layers of cations thick, at +1.5% biaxial strain, bare. What changes is the compound."], "method": "Plane-wave PAW DFT in VASP 6.6.1, with static nuclei and a 600 eV cutoff, on a neutral periodic film of Hf12O24 with 14 Å of vacuum and a dipole correction. It was cut from the crystal's r²SCAN+rVV10 structure (indexed on a cell of 5.225, 5.015 and 5.038 Å at 90.0°, 90.0° and 90.0°), with a face of 5.114 × 5.303 Å at 90.0°. Energies are on a 2×2 k-mesh that is shifted off Γ. Levels are on a 2×2 one with Γ, which can miss a band's edge, and so are HSE06's energies, as differences from r²SCAN+rVV10's. One-shot HSE06 is HSE06's energy and levels on r²SCAN+rVV10's orbitals, without self-consistency. There is no vibrational energy, substrate or electrode. The learned potential PET-MAD, with an electrostatic term of ours, relaxed 325 arrangements of a face on 2 cuts of the crystal, with the inside held, and then 31 whole films. It also relaxed 47 starts made from the forms that like films take at another thickness or strain, in a smaller cell or in a like compound. With steps from PET-MAD, r²SCAN+rVV10 relaxed 6 structures, and this is the lowest that keeps the phase. The others ended +0.14, -0.35, -0.56, -0.88 and -1.06 eV from it. No larger cell was searched, and no other phase unless this film or a like one fell into it. Every atom was free, with no symmetry. The other functionals' values are single points on that structure and on its crystal's. By our own marks, a film keeps its phase if at most a twentieth of its middle layers' bonds break, as few are new, and as vectors they lie within 0.35 Å of the crystal's on average. A bond that moves by over 1.2 Å counts as broken.", "known_errors": ["r²SCAN+rVV10's bare surface energies, as means over Wulff shapes, against 17 measured on oxides, nearly all by calorimetry on powders: 28% off on average (our mark is 25%), and 7 are too large in size; the changes between them are 79% off (mark 50%), and 37 of 49 go the right way. This missed our marks. The measurements disagree too: monoclinic ZrO2 has 3.45 J/m² by its heat of solution (Radha et al., 2009), and 1.93 by that of adsorbing water (Drazin and Castro, 2015).", "r²SCAN+rVV10's shifts of the outer atoms, against 18 from diffraction on TiO2, Al2O3, MgO and ZnO: 64% off on average (our mark is 40%), and 12 are too large in size; 16 of 18 have the right sign. This missed our marks.", "The crystals' ionisation energies in HSE06, one-shot or self-consistent, against 9 from photoemission on oxides and GaN: 7% off on average (our mark is 10%), and 3 are too large in size; the changes between them are 71% off (mark 50%), and 24 of 27 go the right way. This missed our marks.", "A search with twice the effort, from another seed, found a lower form, by over 0.02 J/m², in 0 of 40 bare films that keep their phase. The largest gain was 0.00 J/m², or 0% of their mean surface energy.", "The records give the forms so found, but a film with no such start may have missed as much.", "In PBEsol, Quantum ESPRESSO's energies for each area differ from VASP's by 1.1% on average, in 82 of our bare films.", "On average over the 348 of our bare HfO2 films that had both, one-shot HSE06 differs from self-consistent HSE06 by 0.3% in the energy for each area, +0.05 eV (+0.6%) in the ionisation energy and +0.13 eV (+2.5%) in the gap.", "Another code, our DFT code, with its own PAW files, puts the polar, antipolar and tetragonal crystals' r²SCAN+rVV10 energies over the monoclinic's within 2.1 meV per cation of VASP's, and within 3.5%."], "doubts": ["Some of these results are doubtful; see the notes after them."], "thickness_at_the_crystal's_density_nm": 1.49, "r²SCAN+rVV10_phase": "Of the 40 bonds that its middle has as cut, it has broken 0, and it has made 0 new. As vectors they lie 0.07 Å from the crystal's. The coordination there is 6.8. So it keeps its phase. It is only metastable, as another film that was found lies 1.06 eV a cell (89 meV per cation) lower in r²SCAN+rVV10, at the same lattice. Of the 44 bonds that that one's middle has as cut, it has broken 8, and it has made 3 new. As vectors they lie 0.84 Å from the crystal's. The coordination there is 6.6. So it has left its phase, as it was cut. Of the compound's crystals that we calculated, each turned and strained to fit, the nearest to its middle is monoclinic (P2₁/c), with the atoms a root-mean-square 0.06 Å off, and the next is non-polar orthorhombic (Pbcn), at 0.40 Å.", "energies": {"about": "The film's energy over that of its crystal under the same strain, for the area of its two faces, so it's their mean.", "surface_energy_J_per_m2": {"r²SCAN+rVV10": 2.24, "r²SCAN": 1.998, "PBEsol": 1.83, "LDA": 2.034, "one-shot HSE06": 1.855, "HSE06": 1.85, "spread_as_percent_of_the_main_value": 18}, "the_compound's_usual_phase": "monoclinic (P2₁/c)", "the_film's_energy_over_that_phase's_crystal_meV_per_cation": {"r²SCAN+rVV10": 696.0, "r²SCAN": 637.9, "PBEsol": 594.7, "LDA": 661.7, "one-shot HSE06": 611.6, "HSE06": 610.8}, "its_own_crystal's_part_of_that_meV_per_cation": {"r²SCAN+rVV10": 64.2, "r²SCAN": 74.3, "PBEsol": 78.4, "LDA": 87.8, "one-shot HSE06": 88.2, "HSE06": 88.9}}, "r²SCAN+rVV10_stress": {"about": "The film's stress beyond its crystal's, as the mean of its two faces. It's positive where a face would shrink, and x is along the cell's first axis.", "surface_stress_N_per_m": {"xx": -2.65, "yy": 0.95, "xy": 0.0}, "the_crystal's_own_GPa": {"xx": 6.33, "yy": 5.91, "xy": 0.0}}, "r²SCAN+rVV10_polarisation": {"cations'_mean_shift_against_the_anions_along_x_y_and_the_normal_A": {"in_the_crystal": [-0.274, 0.0, 0.0], "in_the_film's_middle": [-0.29, 0.0, 0.0]}, "about_that_shift": "The film's is the crystal's, plus the mean change in each middle cation's offset from the centre of the 8 anions that are its nearest in the unstrained crystal.", "that_shift_in_the_middle_along_the_crystal's_as_percent_of_it": 106}, "levels_eV": {"the_top's_vacuum_over_the_bottom's": {"r²SCAN+rVV10": 0.0, "r²SCAN": 0.0, "PBEsol": 0.0, "LDA": 0.0, "HSE06": 0.0}, "about_the_edges": "Against the vacuum beside each face. The film's own edges are its last filled and first empty levels, wherever in the film they lie. The crystal's edges are those of the bulk, placed by the mean potential at the middle layers' cations, so they leave out surface states and confinement.", "the_film's_own_edges": {"r²SCAN+rVV10": {"top": {"ionisation_energy": 7.44, "electron_affinity": 3.21}, "bottom": {"ionisation_energy": 7.43, "electron_affinity": 3.21}, "gap": 4.22}, "one-shot HSE06": {"top": {"ionisation_energy": 8.18, "electron_affinity": 2.78}, "bottom": {"ionisation_energy": 8.18, "electron_affinity": 2.77}, "gap": 5.4}, "HSE06": {"top": {"ionisation_energy": 8.15, "electron_affinity": 2.86}, "bottom": {"ionisation_energy": 8.15, "electron_affinity": 2.86}, "gap": 5.29}}, "the_crystal's_edges": {"r²SCAN+rVV10": {"top": {"ionisation_energy": 7.95, "electron_affinity": 3.06}, "bottom": {"ionisation_energy": 7.95, "electron_affinity": 3.06}, "gap": 4.89}, "one-shot HSE06": {"top": {"ionisation_energy": 8.71, "electron_affinity": 2.54}, "bottom": {"ionisation_energy": 8.71, "electron_affinity": 2.53}, "gap": 6.17}, "HSE06": {"top": {"ionisation_energy": 8.71, "electron_affinity": 2.65}, "bottom": {"ionisation_energy": 8.71, "electron_affinity": 2.65}, "gap": 6.06}}}, "r²SCAN+rVV10_structure": {"about": "Coordinations are Hoppe's effective ones, with their weighted bond lengths. An anion's charge is Bader's, with its hydrogens'. A face's anions are those down to 1.2 Å under its outer layer of cations.", "space_group_within_0.05_A": "Pca2_1", "its_cut_leaves_two_like_faces": true, "the_crystal": {"coordination": 6.7, "bond_A": 2.139, "bader_charge_e": 2.66, "anions": ["4 O on 3 cations at 2.11 Å, -1.32 e", "4 O on 4 cations at 2.19 Å, -1.34 e"]}, "layers_of_cations_from_the_top": {"coordination": [5.3, 6.8, 6.8, 6.8, 6.8, 5.3], "bond_A": [2.075, 2.139, 2.146, 2.146, 2.139, 2.075], "bader_charge_e": [2.57, 2.65, 2.67, 2.67, 2.65, 2.57]}, "spacings_between_them_A": [2.206, 2.669, 2.278, 2.669, 2.206], "their_changes_from_the_crystal's_percent": [-4.2, 0.3, -1.0, 0.3, -4.2], "each_face's_anions_and_any_foreign_ones_inside": {"top": ["2 O on 2 cations at 1.97 Å, -1.22 e", "2 O on 4 cations at 2.23 Å, -1.37 e"], "bottom": ["2 O on 2 cations at 1.97 Å, -1.22 e", "2 O on 4 cations at 2.23 Å, -1.37 e"]}, "cell_A": [[5.114, 0.0, 0.0], [0.0, 5.303, 0.0], [0.0, 0.0, 28.0]], "fractional_positions": {"O": "0.8995 0.6624 0.7503; 0.3994 0.8384 0.7503; 0.9779 0.2282 0.6869; 0.4779 0.2724 0.6868; 0.9914 0.7537 0.6642; 0.4914 0.7469 0.6642; 0.6079 0.1293 0.6020; 0.1078 0.3711 0.6020; 0.1153 0.8744 0.5742; 0.6153 0.6260 0.5742; 0.4899 0.2639 0.5079; 0.9899 0.2364 0.5079; 0.9899 0.7364 0.4921; 0.4899 0.7639 0.4921; 0.6153 0.1259 0.4257; 0.1152 0.3743 0.4257; 0.1078 0.8710 0.3980; 0.6078 0.6292 0.3980; 0.9914 0.2535 0.3357; 0.4914 0.2467 0.3357; 0.4778 0.7722 0.3131; 0.9778 0.7280 0.3131; 0.3993 0.3382 0.2497; 0.8993 0.1620 0.2497", "Hf": "0.2204 0.5688 0.7148; 0.7204 0.9318 0.7147; 0.2371 0.0462 0.6360; 0.7370 0.4544 0.6360; 0.2440 0.5388 0.5407; 0.7440 0.9617 0.5407; 0.7440 0.4616 0.4593; 0.2440 0.0387 0.4593; 0.7370 0.9542 0.3640; 0.2370 0.5460 0.3640; 0.7204 0.4316 0.2852; 0.2203 0.0685 0.2852"}}, "notes_on_the_results": {"doubts": ["Any faces with which it leaves its phase are passed over, so its faces needn't be those that it has at other thicknesses.", "No barrier towards the lower film was calculated, so this one may only rest on a shoulder on the way there."]}, "run_times": ["a crystal's r²SCAN+rVV10 relaxation in VASP, with steps from PET-MAD, 6 runs (12 atoms): 264 to 519 s each on 8 vCPUs (AMD EPYC).", "a crystal's r²SCAN+rVV10 relaxation in VASP, with steps from PET-MAD, 4 runs (12 to 24 atoms): 251 to 482 s each on 16 vCPUs (AMD EPYC).", "a search of the faces with the learned potential PET-MAD, 3 runs (36 atoms): 184 to 355 s each on 16 vCPUs (AMD EPYC, Intel Xeon).", "a film's r²SCAN+rVV10 relaxation in VASP, with steps from PET-MAD, 6 runs (36 atoms): 451 to 629 s each on 16 vCPUs (AMD EPYC, Intel Xeon).", "relaxations with the learned potential PET-MAD, 8 runs (36 atoms): 29 to 134 s each on 8 vCPUs (AMD EPYC, Intel Xeon).", "a film's single points in VASP, in r²SCAN+rVV10, r²SCAN, PBEsol and the LDA, with Bader's charges by critic2 (36 atoms): 423 s on 16 vCPUs (Intel Xeon).", "a film's one-shot HSE06 single point in VASP, after one in r²SCAN+rVV10 (36 atoms): 289 s on 16 vCPUs (AMD EPYC).", "a film's HSE06 single point in VASP, after one in r²SCAN+rVV10 (36 atoms): 1,171 s on 32 vCPUs (AMD EPYC).", "a crystal's single points in VASP, in r²SCAN+rVV10, r²SCAN, PBEsol and the LDA, with Bader's charges by critic2, 3 runs (12 atoms): 173 to 257 s each on 8 vCPUs (AMD EPYC).", "a crystal's one-shot HSE06 single point in VASP, after one in r²SCAN+rVV10, 4 runs (12 atoms): 108 to 157 s each on 8 vCPUs (AMD EPYC).", "a crystal's HSE06 single point in VASP, after one in r²SCAN+rVV10, 2 runs (12 atoms): 361 to 379 s each on 16 vCPUs (AMD EPYC, Intel Xeon).", "a crystal's HSE06 single point in VASP, after one in r²SCAN+rVV10, 2 runs (12 atoms): 583 to 599 s each on 32 vCPUs (AMD EPYC).", "a crystal's single points in VASP, in r²SCAN+rVV10, r²SCAN, PBEsol and the LDA, with Bader's charges by critic2 (12 atoms): 176 s on 16 vCPUs (AMD EPYC)."]}